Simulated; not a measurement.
{"formula": "GdBi2O4Br", "space_group": "P4/mmm", "property": "phonon spectrum", "method": {"name": "harmonic phonons by finite displacements in r²SCAN", "program": "The DFT code for the forces and phonopy 4.13 for the interpolation, with our own scripts for the force constants and sums", "known_error": "In our tests of r²SCAN on magnetic insulators, mostly with a U, the highest optical frequency at Γ, without any longitudinal shift, was typically 1% from the measured one and at worst 35% (17 crystals), and the entropy, which lacks the spins' part, up to 22% too low (4)."}, "notes": ["The force constants are from frozen waves at 6 distinct wavevectors, on a superlattice that is at least 7 Å across.", "The LO–TO splitting is from Born charges and ε∞ found by perturbation theory with PBEsol, on the crystal as relaxed in PBEsol, so the longitudinal modes and the highest frequency are less sure than the rest.", "The sums over the modes are given whether or not the crystal survives to each temperature, and leave out anharmonicity, thermal expansion and the spins' part.", "An instability between the calculated wavevectors could be missed, as could a weak one to a uniform strain.", "The Debye temperature is that of a Debye spectrum with the same mean frequency, and can lie far from the usual one, which rests on the sound waves.", "The dispersion's lines are in the reciprocal axes of the conventional cell, and run from Γ up to the wave that doubles the primitive cell. A point with * is interpolated, which is least sure for the lowest branches, and can make a real mode imaginary. At ζ = 0 the longitudinal modes have their shift for that direction. On a superlattice under 10 Å across, a low mode with * can be off by half or more, as one was in our test of HfVGe. Here the interpolation may well make the lowest modes too soft.", "A negative frequency is an imaginary one.", "Wavevectors q are in the reciprocal axes of the conventional cell.", "The vibrations are calculated without spin–orbit coupling, which can shift them with such heavy atoms.", "The remaining notes are on the crystal's structure and ground state.", "The gap in r²SCAN is typically 20 to 30% too narrow, by our tests.", "With spin–orbit coupling a gap in r²SCAN is usually too narrow, so it needn't be nearer the real one than the gap without.", "r²SCAN can choose the wrong magnetic order, or give one to a crystal that really has none."], "caution": "Some of these results are doubtful; see the notes after them.", "values": {"has_imaginary_modes": false, "highest_frequency_cm-1": 570, "optical_frequencies_at_gamma_cm-1": [57, 57, 66, 66, 79, 105, 105, 121, 194, 265, 265, 270, 270, 309, 413, 416, 448, 448, 453, 453, 534], "frequencies_at_zone_boundary_cm-1": {"Z": [22, 22, 41, 51, 51, 68, 68, 90, 106, 106, 132, 196, 266, 266, 269, 269, 309, 416, 448, 448, 452, 452, 522, 534], "X": [67, 69, 71, 71, 77, 88, 96, 100, 102, 145, 168, 172, 246, 364, 370, 376, 383, 390, 397, 406, 430, 482, 493, 500], "R": [68, 68, 71, 76, 80, 87, 89, 102, 107, 134, 172, 173, 246, 365, 371, 377, 381, 390, 397, 405, 432, 477, 492, 504], "M": [80, 96, 96, 98, 98, 113, 113, 126, 136, 136, 184, 184, 198, 221, 256, 270, 283, 283, 366, 366, 455, 534, 542, 570], "A": [81, 96, 96, 98, 98, 113, 118, 120, 135, 135, 184, 184, 199, 222, 255, 270, 284, 284, 366, 366, 458, 532, 550, 563]}, "dispersion_cm-1": {"(ζ, 0, 0)": {"ζ = 0": [0, 0, 0, 57, 57, 66, 79, 82, 105, 108, 121, 194, 265, 271, 271, 309, 404, 413, 416, 447, 453, 453, 508, 534], "ζ = 1/8": [19, 31, 46, 60, 67, 69, 77, 84, 105, 110, 128, 183, 277, 281, 282, 313, 407, 408, 418, 444, 449, 459, 522, 528], "ζ = 1/4*": [26, 53, 64, 69, 79, 83, 92, 98, 104, 116, 151, 175, 291, 307, 311, 340, 393, 393, 435, 437, 437, 460, 490, 518], "ζ = 3/8*": [55, 65, 66, 70, 78, 90, 93, 103, 106, 136, 167, 169, 261, 343, 348, 363, 386, 390, 417, 419, 436, 474, 487, 507], "ζ = 1/2": [67, 69, 71, 71, 77, 88, 96, 100, 102, 145, 168, 172, 246, 364, 370, 376, 383, 390, 397, 406, 430, 482, 493, 500]}, "(ζ, ζ, 0)": {"ζ = 0": [0, 0, 0, 57, 57, 66, 79, 82, 105, 108, 121, 194, 265, 271, 271, 309, 404, 413, 416, 447, 453, 453, 508, 534], "ζ = 1/8*": [-9, 39, 67, 71, 71, 77, 82, 92, 102, 120, 133, 183, 265, 270, 306, 332, 399, 412, 422, 431, 432, 466, 503, 530], "ζ = 1/4*": [48, 69, 79, 82, 87, 92, 99, 105, 123, 149, 153, 164, 258, 265, 299, 342, 367, 372, 407, 423, 431, 494, 499, 546], "ζ = 3/8*": [79, 88, 89, 92, 92, 97, 113, 125, 126, 148, 174, 176, 226, 264, 271, 289, 302, 302, 381, 389, 449, 521, 532, 563], "ζ = 1/2": [80, 96, 96, 98, 98, 113, 113, 126, 136, 136, 184, 184, 198, 221, 256, 270, 283, 283, 366, 366, 455, 534, 542, 570]}, "(0, 0, ζ)": {"ζ = 0": [0, 0, 0, 57, 57, 66, 66, 105, 105, 109, 121, 196, 265, 265, 271, 271, 309, 416, 447, 447, 453, 453, 512, 534], "ζ = 1/8*": [8, 8, 14, 56, 56, 66, 66, 105, 105, 105, 124, 196, 265, 265, 270, 270, 309, 416, 448, 448, 453, 453, 514, 534], "ζ = 1/4*": [15, 15, 27, 54, 54, 67, 67, 99, 105, 105, 128, 196, 265, 265, 270, 270, 309, 416, 448, 448, 452, 452, 517, 534], "ζ = 3/8*": [20, 20, 37, 52, 52, 67, 67, 93, 106, 106, 131, 196, 266, 266, 270, 270, 309, 416, 448, 448, 452, 452, 520, 534], "ζ = 1/2": [22, 22, 41, 51, 51, 68, 68, 90, 106, 106, 132, 196, 266, 266, 269, 269, 309, 416, 448, 448, 452, 452, 522, 534]}}, "density_of_states": {"bin_width_cm-1": 40, "percent_of_modes": [2, 15, 20, 7, 7, 1, 6, 7, 5, 7, 10, 3, 7, 4, 0]}, "mean_frequency_cm-1": 247, "mean_frequency_by_element_cm-1": {"Gd": 130, "Bi": 112, "O": 385, "Br": 83}, "debye_temperature_of_the_mean_frequency_K": 474, "widest_gap_cm-1": 0, "zero_point_energy_meV_per_atom": 46.0, "vibrational_free_energy_meV_per_atom": {"50 K": 45, "100 K": 42, "200 K": 25, "298 K": 0, "600 K": -118, "1000 K": -333}, "vibrational_entropy_J_per_K_mol_atoms": {"50 K": 3.8, "100 K": 10.2, "200 K": 20.9, "298 K": 28.9, "600 K": 45.0, "1000 K": 57.4}, "isochoric_heat_capacity_J_per_K_mol_atoms": {"50 K": 6.7, "100 K": 12.1, "200 K": 18.6, "298 K": 21.5, "600 K": 24.0, "1000 K": 24.6}, "isochoric_specific_heat_at_298_K_J_per_g_K": 0.239, "mean_on_site_force_constant_N_per_m": {"Gd": 188, "Bi": 205, "O": 149, "Br": 34}, "rms_displacement_along_one_axis_at_298_K_Å": null, "rms_displacement_along_one_axis_at_0_K_Å": null, "rms_displacement_by_axis_at_298_K_Å": null}, "structure": {"cell": {"a": 3.904, "c": 9.291}, "sites": [["Gd", "1a", 0, 0, 0], ["Bi", "2h", 0.5, 0.5, 0.2694], ["O", "4i", 0, 0.5, 0.152], ["Br", "1b", 0, 0, 0.5]], "relaxed_in": "r²SCAN", "starting_structure": "a measured one from the Crystallography Open Database"}, "ground_state": {"method": "r²SCAN", "program": "dft", "energy_above_hull_meV_per_atom": 0, "magnetic_order": "antiferromagnetic"}, "notes_on_the_results": {"notes": ["No mode is imaginary at the wavevectors that were calculated. Between them the interpolation dips to 14i cm⁻¹ in a few modes, which is probably its own error. Calculated directly at q = (1/8, 0, 0), where it gave 12i, the lowest mode is 19 cm⁻¹.", "The optical frequencies at Γ are without the shift of the longitudinal modes, which takes none above the highest.", "The zone's boundary is listed only where a wave doubles the cell. The softest mode there has 68% of its kinetic energy on Bi and 23% on Gd, and moves the atoms mostly perpendicular to c.", "The spectrum has no gap wider than 6 cm⁻¹.", "The displacements are unsettled and may be far off, and the sums at 50 to 200 K are less sure than the rest, since they rest on the longest waves, which the interpolation makes too soft.", "The forces are those of its calculated antiferromagnetic order at 0 K."]}, "run_times": {"this_property": ["r²SCAN single point (16 atoms, 128 k-points, spin-polarised): 38 s on 4 vCPUs (AMD EPYC).", "r²SCAN single point, 30 runs (spin-polarised): from 23 s (16 atoms, 128 k-points) to 8.6 min (128 atoms, 15 k-points) on 16 vCPUs (AMD EPYC), summing to 45 min.", "PBEsol single point (16 atoms, 32 k-points, spin-polarised): 11 s on 4 vCPUs (AMD EPYC).", "PBEsol relaxation (16 atoms, 32 k-points, spin-polarised, 6 steps): 17 s on 4 vCPUs (AMD EPYC).", "PBEsol relaxation (16 atoms, 147 k-points, spin-polarised, 2 steps): 9 s on 16 vCPUs (AMD EPYC).", "PBEsol single point with band energies (16 atoms, 147 k-points, bands at 49 k-points, spin-polarised): 14 s on 16 vCPUs (AMD EPYC).", "PBEsol single point with band energies, 2 runs (16 atoms, 147 k-points, spin-polarised): 19 s (bands at 18 k-points) and 19 s (bands at 10 k-points) on 4 vCPUs (AMD EPYC).", "PBEsol DFPT permittivity and Born charges with their ground state (16 atoms, 100 k-points, 240-point k-mesh for the field's response in a reduced basis, spin-polarised): 4.6 min on 16 vCPUs (AMD EPYC).", "phonopy, phonon spectrum and thermal properties from given force constants (8 atoms): 4 s on 4 vCPUs (AMD EPYC).", "phonopy, phonon density of states from given force constants (8 atoms): 2 s on 4 vCPUs (AMD EPYC).", "phonopy, phonon dispersion from given force constants (8 atoms): 3 s on 4 vCPUs (AMD EPYC).", "Together these used 14 vCPU-hours."]}}